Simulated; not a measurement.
{"formula": "GdP", "space_group": "Fm-3m", "property": "magnetic ground state among collinear orders", "method": {"name": "r²SCAN", "program": "dft", "known_error": "On compounds whose moments are Gd's in our tests, it told rightly whether a magnet has a net moment or is an antiferromagnet in 74 of 88, and gave a net moment to 14 of the 68 antiferromagnets. Its competing phases and elements may have used one too. Put on one zero, their energies agreed within 0.13 meV per atom in nine of ten, but about one magnetic run in fifty ended in another state."}, "notes": ["The moments are spins alone, and a site's is that within a sphere whose radius is about 0.4 of its atom's shortest bond.", "r²SCAN can choose the wrong magnetic order in a metal."], "caution": "Some of these results are doubtful; see the notes after them.", "structure": {"cell": {"a": 5.744}, "sites": [["Gd", "4a", 0, 0, 0], ["P", "4b", 0.5, 0.5, 0.5]], "relaxed_in": "r²SCAN", "starting_structure": "a calculated one from the Materials Project"}, "values": {"magnetic_order": "antiferromagnetic", "kind_of_order_is_decided_in_this_method": false, "net_moment_μB_per_formula_unit": 0.0, "site_moments_μB": {"Gd": [7.02, -7.02]}, "list_of_orders": [{"order": "the ground state's order (spins opposed in half of the Gd–Gd pairs at 4.06 Å and all at 5.74 Å)", "energy_meV_per_magnetic_atom": -1.6}, {"order": "parallel spins", "energy_meV_per_magnetic_atom": 0}, {"order": "spins opposed in 2/3 of the Gd–Gd pairs at 4.06 Å and 1/3 at 5.74 Å", "energy_meV_per_magnetic_atom": 3.6}, {"order": "spins opposed in 2/3 of the Gd–Gd pairs at 4.06 Å and none at 5.74 Å", "energy_meV_per_magnetic_atom": 4.0}]}, "measured": ["The measured magnetic order is antiferromagnetic, type II, with spins alternating along [111], at low temperature (quoted by Larson and Lambrecht, arXiv:cond-mat/0604374, 2006).", "A real order can be non-collinear, or repeat over a longer distance than any of the few arrangements that are calculated."], "ground_state": {"method": "r²SCAN", "program": "dft", "energy_above_hull_meV_per_atom": 0}, "notes_on_the_results": {"notes": ["By their coarse meshes of k-points, the list's energies can be several meV off.", "The magnetic order is undecided, since the lowest states are too close to rank with confidence. One of them has a net moment of 7.0 μB per formula unit, and the values are for another. Spins are opposed in half of the Gd–Gd pairs at 4.06 Å and in all at 5.74 Å. The spins form alternating (111) layers, 3.3 Å apart.", "This is the lowest state found from four collinear starts. The list's distances and energies, per Gd, are from rougher runs with fewer k-points, on the structure relaxed from parallel spins. With the two compared states relaxed and with the full k-points, this state lies 1.1 meV per Gd below parallel spins."]}}